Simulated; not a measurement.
{"formula": "NpZr3N6", "space_group": "R-3", "property": "magnetic ground state among collinear orders", "method": {"name": "r²SCAN", "program": "dft", "known_error": "On compounds of Ce, Yb and the actinides in our tests, it told rightly whether a magnet has a net moment or is an antiferromagnet in 29 of 41, and gave moments to 30 of 43 that have no magnetic order."}, "notes": ["The moments are spins alone, and a site's is that within a sphere whose radius is about 0.4 of its atom's shortest bond.", "A label such as Np1 counts that element's sites, in the structure's order.", "The values with spin–orbit coupling rest on a further run, with no atom moved and the spins started along c. All the others leave it out. A small change in an actinide's spin doesn't show that the coupling matters little.", "A partly filled 5f shell has several states in r²SCAN, and a calculation can end in one that is up to 0.1 eV per atom above the lowest, with another gap and another ranking of the magnetic orders.", "The moments on neptunium are the spins alone, without the orbital moment, which opposes the spin and is usually as large or larger. The real moments on neptunium, and their order, may be quite different, or they may vanish.", "r²SCAN puts the filled 5f levels of neptunium too high and the empty ones too low, so the real gap may be much wider than r²SCAN's.", "With spin–orbit coupling a gap in r²SCAN is usually too narrow, so it needn't be nearer the real one than the gap without."], "caution": "Some of these results are doubtful; see the notes after them.", "structure": {"cell": {"a": 9.233, "c": 10.906}, "sites": [["Np", "3a", 0, 0, 0], ["Np", "3b", 0, 0, 0.5], ["Zr", "18f", 0.0372, 0.2649, 0.2126], ["N", "18f", 0.028, 0.2145, 0.4029], ["N", "18f", 0.0285, 0.1875, 0.8737]], "relaxed_in": "r²SCAN", "starting_structure": "a calculated one from the Alexandria database"}, "values": {"magnetic_order": "ferrimagnetic", "kind_of_order_is_decided_in_this_method": false, "net_moment_μB_per_formula_unit": 0.0, "site_moments_μB": {"Np1": 1.06, "Np2": -1.1, "N1": 0.04, "N2": -0.04}, "with_spin_orbit": {"sizes_of_spin_moments_μB": {"Np": 0.99}}, "without_it_on_the_same_k_points": {"sizes_of_spin_moments_μB": {"Np": 1.08}}, "list_of_orders": [{"order": "the ground state's order (spins opposed in all of the Np1–Np2 pairs at 5.45 Å, all at 5.63 Å and none of the Np2–Np2 pairs at 6.45 Å)", "energy_meV_per_magnetic_atom": -3.0}, {"order": "spins opposed in none of the Np1–Np2 pairs at 5.45 Å, 2/3 at 5.63 Å and 2/3 of the Np2–Np2 pairs at 6.45 Å", "energy_meV_per_magnetic_atom": -3.0}, {"order": "spins opposed in half of the Np1–Np2 pairs at 5.45 Å, half at 5.63 Å and all of the Np2–Np2 pairs at 6.45 Å", "energy_meV_per_magnetic_atom": -2.0}, {"order": "parallel spins", "energy_meV_per_magnetic_atom": 0}]}, "ground_state": {"method": "r²SCAN", "program": "dft", "energy_above_hull_meV_per_atom": 0}, "notes_on_the_results": {"notes": ["By their coarse meshes of k-points, the list's energies can be several meV off.", "The magnetic order is undecided, since the lowest states are too close to rank with confidence. One of them has a net moment of 0.5 μB per formula unit, and the values are for another. Spins are opposed in all of the Np1–Np2 pairs at 5.45 Å and in all at 5.63 Å.", "This is the lowest state found from eight collinear starts. The list's distances and energies, per Np, are from rougher runs with fewer k-points, on the structure relaxed from parallel spins. With the full k-points, and relaxed only where that promised a gain, this state lies 3.0 meV per Np below parallel spins. Relaxing this order promised next to no gain, so its structure is the one to which the parallel start relaxed. The list leaves out further states, from −2.0 up."]}}